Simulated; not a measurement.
{"formula": "Mn3Ir4Ga", "space_group": "Pmmm", "property": "altermagnetism and spin splitting", "method": {"name": "r²SCAN", "program": "dft", "known_error": "Its classing of a given order agreed with a second analysis for all 137 antiferromagnets in our tests, so it is as sure as the calculated order and structure."}, "notes": ["These values belong to the calculated collinear order, which may well not be the real one, and another order would have others.", "The values leave out spin–orbit coupling.", "The remaining notes are on the crystal's structure and ground state.", "r²SCAN can give a metal moments that are too large, or that the real one lacks, and can choose the wrong order.", "r²SCAN's large moments on Mn made several metals' volumes over 5% too large in our tests."], "caution": "The crystal's structure or ground state is in some doubt; see the notes after the results.", "values": {"is_altermagnet": false, "largest_spin_moment_within_a_sphere_μB": 3.78}, "structure": {"cell": {"a": 3.059, "b": 4.262, "c": 8.533}, "sites": [["Mn", "1a", 0, 0, 0], ["Mn", "2r", 0, 0.5, 0.248], ["Ir", "1f", 0.5, 0.5, 0], ["Ir", "1h", 0.5, 0.5, 0.5], ["Ir", "2s", 0.5, 0, 0.2549], ["Ga", "1c", 0, 0, 0.5]], "relaxed_in": "r²SCAN", "starting_structure": "a calculated one from the Alexandria database"}, "ground_state": {"method": "r²SCAN", "program": "dft", "energy_above_hull_meV_per_atom": 40, "magnetic_order": "antiferromagnetic"}, "notes_on_the_results": {"notes": ["In the calculated order, spins are parallel out to 4.26 Å, and opposed in all of the Mn2–Mn2 pairs at 4.30 Å and in none at 5.22 Å. An element's sites are numbered as they come in the structure. The real crystal's pattern can be another.", "It isn't an altermagnet, since a translation takes one spin's atoms to the other's, which makes the two spins' bands the same at every k-point. None of the orders that were searched is one.", "The remaining notes are on the crystal's structure and ground state.", "The crystal's relaxation moved far from the starting structure."]}}